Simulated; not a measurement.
{"formula": "CaGa2O4", "space_group": "P2_1/c", "property": "band gap", "method": {"name": "HSE06, without phonons or spin–orbit coupling, but for the values that name the coupling", "program": "dft"}, "values": {"band_gap_eV": 4.88, "gap_type": "direct", "valence_top_at": "Γ", "conduction_bottom_at": "Γ", "least_direct_gap_eV": 4.88, "band_gap_with_spin_orbit_eV": 4.88}, "structure": {"cell": {"a": 7.967, "b": 8.807, "c": 10.588, "beta": 94.86}, "sites": [["Ca", "4e", -0.0009, 0.2127, 0.1297], ["Ca", "4e", 0.4615, 0.236, 0.1468], ["Ga", "4e", 0.1749, 0.554, 0.1392], ["Ga", "4e", 0.2356, 0.059, 0.3698], ["Ga", "4e", 0.2898, 0.6096, 0.6177], ["Ga", "4e", 0.3011, 0.0951, 0.8907], ["O", "4e", 0.029, 0.5285, 0.825], ["O", "4e", 0.1362, 0.7426, 0.0702], ["O", "4e", 0.2085, 0.0703, 0.044], ["O", "4e", 0.2317, 0.2454, 0.2856], ["O", "4e", 0.2753, 0.0848, 0.5411], ["O", "4e", 0.2752, 0.587, 0.303], ["O", "4e", 0.3723, 0.5633, 0.7819], ["O", "4e", 0.4871, 0.6639, 0.5525]], "relaxed_in": "r²SCAN", "starting_structure": "a measured one from the Crystallography Open Database"}, "ground_state": {"method": "r²SCAN", "program": "dft", "energy_above_hull_meV_per_atom": 1, "band_gap_eV": 3.79, "magnetic_order": "none"}, "notes_on_the_results": {"notes": ["Spin–orbit coupling doesn't change the gap in r²SCAN on this structure, and so is taken not to change HSE06's."], "on_the_method": {"known_error": "In our tests on crystals other than halides to which it gave 4 to 6 eV, HSE06 missed 14 measured band gaps by 0.4 eV on average, nearly always too narrow, and 28 edges of absorption by as much, either way."}}, "run_times": {"this_property": ["HSE06 single point (56 atoms, 8 k-points): 26 s on 32 vCPUs (AMD EPYC).", "r²SCAN+SOC single point with band energies (56 atoms, 18 k-points, with a search for the band edges over many further k-points): 84 s on 16 vCPUs (AMD EPYC).", "Together these used 36 vCPU-minutes.", "Of these, the runs added for a study of the band edges with spin–orbit coupling (methods run: r²SCAN+SOC) used 22 vCPU-minutes.", "A calculation may also rest on runs that weren't added for it."]}}